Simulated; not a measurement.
{"step": "CH3OH* → CH3O* + H*", "face": "θ-CuAl₂(001)", "about": "Part of a network of reactions for the thermal atomic layer deposition of CuAl2 on itself. The slab was cut from the crystal at rev-vdW-DF2's lattice (a = 6.044, c = 4.870 Å), and is 7.1 Å thick, with its lowest 55% of atoms held and Al outermost. In rev-vdW-DF2 it had the lowest surface energy of 29 endings of 9 low-index faces that aren't polar, each in its smallest cell, at chemical potentials midway between those of the film's equilibria with its two neighbouring solids. In rev-vdW-DF2's tests of this slab with Cl, CO and an adatom, a finer k-mesh than the energies' moved an energy of adsorption by up to 0.07 eV (5.8%), a wider cell (where the site was the same) by 0.02 eV (1.8%), and more held layers by 0.10 eV (8.0%), where the percentages are of those energies' mean size. The film is taken to be this form of the crystal, though it may grow in another, or be amorphous.", "method": "Plane-wave PAW DFT in our DFT code. rev-vdW-DF2 made the structures and vibrations, from starts that learned potentials proposed, and r²SCAN+rVV10, optB88-vdW and RPBE are single points on those structures. optB88-vdW is close kin to rev-vdW-DF2, so their agreement shows little, and RPBE has no dispersion, so it binds large fragments too weakly. A star marks what is adsorbed. Each fragment is alone in its cell on a clean face, where a film that grows is crowded and rough. Energies are electronic, with no zero-point energy unless they say so. The slab is Al64Cu24, with its lowest 48 atoms held, in a cell of 1.46 nm² by 25 Å, with a dipole correction. Its k-mesh is 3×3 for structures and 3×3 for energies, which are extrapolated from a Gaussian smearing of 0.2 eV. Each energy had a search for lower electronic states. rev-vdW-DF2's also tested for a magnet, and the other methods have spin only where it found one. Wavenumbers are with the slab held still, so by the reduced mass the stretch of a bond to one of its atoms is too low, by up to about half where that atom is much the lighter. Reactants and products are each at their lowest found, and apart, from runs that aren't among those timed here. Free molecules and solids were relaxed in rev-vdW-DF2 too, in cells and meshes of their own, and each method has one cutoff for them and the slab. Atoms count as bonded within 1.22 times the sum of their covalent radii plus 0.1 Å, and hollows of different stacking aren't told apart.", "search": "The learned potential PET-MAD began 18 scans and 40 guesses with the bonds half made, and refined the lowest, which it also tried at 24 other places. Another learned potential climbed from 32 copies of the lowest tops. DFT tried 3 of the lowest paths, and a lower one may exist. Moves between sites and conformers are taken to be faster than the step. One calculator jumped between all these structures, which is the likely cause of any warning on its trajectory's energy.", "known_errors": ["Against 15 barriers of small molecules on Ru, Rh, Ir and NiAl, derived from measurements (three are those of functionals that match molecular beams, one of them RPBE), the mean absolute error was 0.41 eV (46% of the mean size) in rev-vdW-DF2, 0.50 (55%) in r²SCAN+rVV10, 0.35 (39%) in optB88-vdW and 0.16 (18%) in RPBE. On average rev-vdW-DF2 put the 7 from the gas 0.56 eV (77%) too low, the 5 splittings on the surface 0.29 eV (31%) too low and the 3 recombinations 0.28 eV (22%) too high. In rev-vdW-DF2, 29 differences between them of over 0.2 eV (0.87 on average) were 58% off, and 86% had the right sign. So rev-vdW-DF2 missed our pass mark (0.2 eV and 25%, with differences under 50% off and 85% right in sign). RPBE met it. Trends between faces are barely tested. No measured case had a halogen, a precursor or a large ligand, or was on Mo or a silicide.", "A random 162 steps were searched again on PET-MAD alone, about three times as hard and from another seed. In rev-vdW-DF2 its top was over 0.1 eV lower (about 14% of a typical barrier) in 24, and that much higher in 11. Only 10 of the lower ones were converged saddles that lead to the products, and those were at most 0.5 eV lower.", "As a test of the program alone, VASP made r²SCAN+rVV10 single points on the same structures for 1099 steps of smaller fragments without spin. Its barriers differed from our DFT code's by a mean 0.004 eV (0.6% of their mean size), and by at most 0.03."], "outcome": "The top is a saddle that was converged on DFT's forces, with a negative curvature along its mode. DFT relaxations from its two sides gave the structures before and after it. Those could stop at 0.05 eV/Å, so either may be a shelf and no true minimum.", "top_above_the_reactants_eV": {"rev-vdW-DF2": 0.31, "r²SCAN+rVV10": 0.34, "optB88-vdW": 0.3, "RPBE": 0.39, "range": "0.09 eV, 27% of their mean size (0.04 eV without RPBE)"}, "top_above_the_free_molecule_eV": {"rev-vdW-DF2": -0.49, "r²SCAN+rVV10": -0.56, "optB88-vdW": -0.53, "RPBE": 0.06, "range": "0.62 eV, 151% of their mean size (0.07 eV without RPBE)", "signs": "differ, but only by RPBE's"}, "reaction_energy_eV": {"rev-vdW-DF2": -0.92, "r²SCAN+rVV10": -1.02, "optB88-vdW": -1.04, "RPBE": -0.77, "range": "0.27 eV, 29% of their mean size (0.12 eV without RPBE)", "signs": "agree"}, "rates": {"about": "By transition-state theory, at kT/h over the highest in free energy of the top and the two sides, with no tunnelling, diffusion or count of equivalent paths. Where two fragments meet, a constant is per site, and is to be multiplied by both coverages. The adsorbate's atoms vibrate harmonically on a rigid slab, with imaginary modes and those under 50 cm⁻¹ raised to that, which understates the entropy of what is loosely bound.", "°C": [200, 300, 400], "forward": {"rev-vdW-DF2_zero_point_change_to_the_top_eV": -0.19, "rev-vdW-DF2_prefactor_over_the_top_at_300_°C_per_s": "4.7e+12", "log10_rate_constant_per_s": {"rev-vdW-DF2": [11.3, 11.6, 11.8], "r²SCAN+rVV10": [10.9, 11.3, 11.5], "optB88-vdW": [11.4, 11.7, 11.9], "RPBE": [10.4, 10.9, 11.2], "range": [1.0, 0.8, 0.7], "range_without_RPBE": [0.5, 0.4, 0.4]}}, "backward": {"rev-vdW-DF2_zero_point_change_to_the_top_eV": -0.05, "rev-vdW-DF2_prefactor_over_the_top_at_300_°C_per_s": "3.9e+12", "log10_rate_constant_per_s": {"rev-vdW-DF2": [0.0, 2.2, 3.8], "r²SCAN+rVV10": [-1.4, 1.0, 2.8], "optB88-vdW": [-1.2, 1.2, 2.9], "RPBE": [0.7, 2.8, 4.3], "range": [2.1, 1.8, 1.5], "range_without_RPBE": [1.4, 1.2, 1.0]}}, "from_the_gas": {"about": "Of an ideal gas that is trapped at every collision, and then either leaves or takes this step, on 15 sites a nm².", "collisions_per_site_and_s_at_10_Pa": [14000.0, 13000.0, 12000.0], "log10_chance_per_collision": {"rev-vdW-DF2": [0.0, 0.0, 0.0], "r²SCAN+rVV10": [0.0, 0.0, 0.0], "optB88-vdW": [0.0, 0.0, 0.0], "RPBE": [-2.9, -2.9, -2.9], "range": [2.9, 2.9, 2.9], "range_without_RPBE": [0.0, 0.0, 0.0]}}}, "in_rev-vdW-DF2": {"apart": {"CH3OH*": "O to 1 Al", "CH3O*": "O to 2 Al", "H*": "H to 1 Al"}, "along_the_path": {"before": {"eV_against_the_top_on_the_structures_mesh": -0.32, "parting_O5–H6_Å": 1.0, "bonded": "O to 1 Al"}, "top": {"eV_against_the_top_on_the_structures_mesh": 0.0, "parting_O5–H6_Å": 1.33, "bonded": "O to 1 Al"}, "after": {"eV_against_the_top_on_the_structures_mesh": -0.85, "parting_O5–H6_Å": 2.62, "bonded": "O to 1 Al; H to 2 Al"}}, "at_the_top": {"bonds_to_the_slab_Å": {"O5–Al(s)": [1.86]}, "own_bonds_Å": {"C1–H2": 1.1, "C1–H3": 1.11, "C1–H4": 1.1, "C1–O5": 1.43}, "bader_charge_e": -1.03, "bader_charges_e": {"C1": 0.47, "H2": 0.01, "H3": -0.0, "H4": 0.02, "O5": -1.23, "H6": -0.3}, "work_function_eV": {"clean": 4.06, "with_it": 3.86}, "largest_move_of_a_slab_atom_Å": 0.25, "wavenumbers_cm-1": "1238i 74 96 112 195 250 397 721 990 1046 1137 1156 1413 1431 1440 2889 2969 3008", "structure_Å": "C1 0.00 0.00 2.88; H2 0.93 -0.57 3.02; H3 0.26 1.04 2.60; H4 -0.57 0.01 3.82; O5 -0.79 -0.62 1.86; H6 -1.61 0.27 1.29; Al(s) -0.12 -1.25 0.24"}}, "notes": ["No barrier was sought between the gas and its adsorbed state."], "run_times": ["a search for a fragment's poses with the learned potential PET-MAD (94 atoms): 184 s on 16 vCPUs (AMD EPYC).", "a search for a step's saddles with the learned potential PET-MAD (94 atoms): 474 s on 16 vCPUs (AMD EPYC).", "rev-vdW-DF2 search for a saddle and its ends in our DFT code, with the learned potential PET-MAD choosing the steps (94 atoms): 1,047 s on 16 vCPUs (AMD EPYC).", "rev-vdW-DF2 relaxation of a slab in our DFT code (88 atoms): 45 s on 16 vCPUs (AMD EPYC).", "rev-vdW-DF2 single point on a slab in our DFT code, with a search for lower electronic states, 3 runs (88 to 94 atoms): 29 to 330 s each on 16 vCPUs (AMD EPYC).", "r²SCAN+rVV10 single point on a slab in our DFT code, with a search for lower electronic states, 2 runs (88 to 94 atoms): 112 to 162 s each on 16 vCPUs (AMD EPYC).", "optB88-vdW single point on a slab in our DFT code, with a search for lower electronic states, 2 runs (88 to 94 atoms): 32 to 60 s each on 16 vCPUs (AMD EPYC).", "RPBE single point on a slab in our DFT code, with a search for lower electronic states, 2 runs (88 to 94 atoms): 34 to 55 s each on 16 vCPUs (AMD EPYC).", "searches for saddles and their ends with a learned potential, and not DFT (94 atoms): 20 s on one shared H100.", "rev-vdW-DF2 force constants of an adsorbate by finite differences in our DFT code (94 atoms): 861 s on 16 vCPUs (AMD EPYC)."]}